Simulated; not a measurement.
{"material": "amorphous SiO₂/largely crystalline HfO₂ with an oxide layer of 75% Sr and 25% Te", "family": "dipole layers between amorphous silica and largely crystalline hafnia", "design": {"dopant": "Te", "codopant": "Sr", "share": 75}, "added_cations_1e14_per_cm2": {"Sr": 5.44, "Te": 1.81}, "method": "Learned potentials made this structure. NEP89 quenched the two films, and PET-MAD relaxed them, and then, with every mass set to 25 u, melted the middle of the stack at 5000 K, held it at 3200 K for 4.5 ps, cooled it to 1400 K in 9 ps and then to 100 K, and relaxed it. r²SCAN at 500 eV (PAW, Γ point, dipole correction) then relaxed it for up to 12 steps, towards 0.12 eV/Å. Atoms tagged 0 stayed where the potentials put them, and those tagged 2 moved as one body. The undoped stacks' and crystalline oxides' values were calculated beforehand in the DFT code, with the same PAW files. A threshold shift is the vacuum step of a blank, which is the same stack with a layer of HfO₂, less this stack's.", "check_against_measurements": "This method missed its check: for six elements, differences between mean shifts were 0.32 V off, where 0.25 was allowed and predicting no change gives 0.44. That supports a large change's direction, and not its size. The other quantities are unchecked. Measured with Sr alone, in other stacks: the most negative of five caps of unknown dose (Kirsch et al., Applied Physics Letters, 2008), whose shifts were 0.25 to 0.6 V in size (Sivasubramani et al., VLSI Symposium 2007). No measured shift was compared for Te.", "limits": "There is no silicon channel, gate metal or fixed charge, and the layer was put at the interface by hand. The potentials have no explicit long-range electrostatics. PET-MAD's energies favour large dipoles more than r²SCAN's do, so it probably exaggerates differences between layers. The slab's free faces can set its gap. The melt's height is fixed by an assumed volume for each oxide, which the added thickness mostly repeats.", "note": "This is one small glass. Its step scatters from glass to glass by 0.6 to 1.2 V, depending on the layer, so only the mean of many is a prediction. A state's shares are as the DFT code divides it among the atoms, and another division would give other shares.", "zero_of_the_shifts": "The blank only adds HfO₂ to HfO₂, which should shift nothing, yet its vacuum step lies 0.26 ± 0.05 V from that of the stack with no layer, for an unknown cause. So the zero of these shifts is unsure by about that much, and those from the blank were mostly more negative than the measured ones.", "threshold_shift_of_all_cells_V": {"mean": -1.175, "standard_error": 0.09, "cells": 128, "mean_from_the_stack_with_no_layer": -0.911}, "r2SCAN": {"vacuum_step_hafnia_less_silica_eV": 0.707, "slab_gap_eV": 3.162, "highest_filled_state_shares": {"O": 0.95, "Si": 0.01, "Hf": 0.03, "Sr": 0.01, "Te": 0.0}, "lowest_empty_state_shares": {"O": 0.66, "Si": 0.2, "Hf": 0.01, "Sr": 0.02, "Te": 0.11}, "threshold_shift_V": -1.852, "largest_force_left_eV_per_angstrom": 0.067, "dopants": {"Sr": {"effective_coordination_number": 5.58, "oxygen_bond_angstrom": 2.531, "share_of_its_oxygens_on_Si": 0.3, "share_of_its_oxygens_on_Hf": 0.67}, "Te": {"effective_coordination_number": 2.92, "oxygen_bond_angstrom": 1.881, "share_of_its_oxygens_on_Si": 0.17, "share_of_its_oxygens_on_Hf": 0.33}}, "Si_O_Si_bridges": 42, "oxygens_on_one_Si": 12, "O_O_bonds": 0}, "structure_from_the_learned_potentials": {"cell_angstrom": [10.5, 10.5, 29.0], "elements": "O O O O O O O O O Si O O Si Si O Si Si Si O O O O O O O Si O O O O O Si O O O O O O O O O O Si Si Si O Si O O O Si O O O Si Si O O Si Si Si O Si O Si Si O O Si O Si Si O Hf O O Hf Hf Hf O O Hf Hf O O O O Hf O O O O Hf Hf Hf Hf Hf O O O O Hf Hf O O O Hf O Hf O O O Hf Hf O O Hf O O Hf O Hf O O O Hf Hf O O O O O O Hf O O O O O O O O O O Sr Sr O O O O Sr O O Te Sr O O Sr Te O O Sr", "tags": "011011101101010001010010001001110010000111001101111111010001000001001111211122121221111211221111112221122222122211212222221212211111221222121111111111111111111111", "positions_angstrom": [[2.528, 2.356, 7.683], [2.676, 8.221, 10.927], [9.347, 0.81, 10.252], [9.384, 2.866, 5.41], [3.062, 2.916, 11.843], [0.941, 4.561, 11.248], [8.063, 10.474, 15.499], [5.701, 1.542, 8.068], [4.758, 1.823, 10.356], [1.56, 8.009, 9.793], [9.777, 0.232, 5.68], [0.544, 6.929, 10.393], [1.121, 2.605, 8.457], [0.194, 3.97, 19.129], [4.651, 5.591, 5.14], [5.046, 5.304, 8.295], [5.757, 1.38, 6.455], [9.795, 9.845, 9.705], [10.267, 6.33, 7.496], [0.798, 2.477, 12.835], [6.161, 8.542, 7.798], [0.676, 4.146, 8.3], [4.819, 8.415, 12.285], [8.3, 8.687, 6.128], [2.06, 7.514, 8.281], [2.782, 2.344, 6.064], [3.527, 0.176, 11.8], [6.246, 7.569, 5.355], [6.214, 5.723, 7.263], [9.25, 5.891, 12.227], [0.868, 9.486, 9.755], [10.267, 5.665, 11.033], [2.756, 3.814, 5.376], [6.211, 10.37, 5.981], [7.272, 2.394, 10.181], [10.495, 1.789, 7.616], [9.468, 9.701, 8.134], [2.093, 6.323, 5.971], [4.251, 1.66, 5.842], [4.682, 9.248, 9.77], [1.252, 2.267, 10.046], [6.8, 7.749, 10.34], [6.706, 8.83, 6.301], [8.045, 3.649, 5.997], [3.939, 9.189, 11.222], [5.207, 1.946, 13.031], [3.29, 5.213, 5.959], [1.701, 4.935, 14.23], [8.129, 1.519, 12.595], [4.866, 6.604, 9.24], [4.157, 1.705, 11.837], [5.596, 4.064, 9.209], [6.988, 10.344, 10.992], [9.056, 8.827, 10.753], [1.117, 7.121, 7.01], [7.968, 1.17, 11.049], [1.428, 1.684, 5.416], [7.371, 4.934, 5.168], [9.78, 4.975, 8.262], [1.488, 3.065, 11.464], [6.162, 5.963, 5.657], [6.855, 2.518, 6.02], [9.676, 9.382, 6.564], [8.59, 4.231, 7.437], [10.389, 1.69, 5.984], [5.63, 8.062, 9.232], [3.717, 4.89, 7.489], [0.492, 8.458, 6.318], [7.531, 8.832, 11.357], [9.252, 5.177, 9.781], [5.839, 2.439, 9.389], [9.169, 5.761, 17.258], [3.582, 9.038, 23.86], [4.066, 4.187, 18.453], [3.705, 2.223, 18.283], [5.038, 4.414, 16.469], [1.833, 2.637, 23.429], [1.834, 7.886, 23.427], [1.982, 6.251, 19.535], [7.085, 6.597, 23.796], [4.603, 6.881, 15.258], [3.582, 5.222, 22.329], [5.333, 7.886, 23.428], [0.615, 7.825, 19.497], [5.725, 5.7, 18.617], [5.783, 0.528, 17.745], [7.013, 7.934, 20.285], [0.086, 10.473, 22.329], [0.141, 5.249, 20.18], [5.479, 10.237, 14.864], [0.081, 3.788, 23.853], [5.332, 9.353, 22.04], [5.171, 1.316, 19.552], [6.967, 0.941, 14.184], [5.232, 7.268, 19.727], [7.019, 9.628, 17.117], [5.072, 3.673, 14.546], [0.02, 10.288, 20.176], [0.084, 6.598, 23.796], [3.584, 1.348, 23.802], [1.834, 4.102, 22.038], [5.347, 8.38, 14.207], [5.928, 6.437, 16.708], [8.835, 9.357, 22.036], [1.835, 1.375, 21.848], [8.836, 6.628, 21.842], [8.833, 2.635, 23.422], [0.084, 9.04, 23.853], [8.973, 0.991, 19.654], [7.08, 3.786, 23.849], [5.33, 1.374, 21.842], [7.084, 1.347, 23.793], [8.941, 7.932, 19.838], [1.941, 9.496, 19.588], [5.333, 6.625, 21.844], [3.683, 5.291, 20.242], [5.331, 2.636, 23.423], [8.832, 4.105, 22.034], [8.839, 1.377, 21.84], [0.082, 5.222, 22.327], [1.836, 6.624, 21.844], [7.083, 10.47, 22.327], [10.125, 2.64, 19.775], [3.583, 3.789, 23.855], [1.42, 0.651, 14.946], [7.082, 5.222, 22.327], [3.583, 10.471, 22.333], [8.638, 6.525, 18.573], [6.628, 2.576, 15.157], [3.199, 2.733, 14.831], [3.283, 7.943, 19.816], [3.596, 0.098, 20.2], [1.836, 9.35, 22.036], [8.834, 7.888, 23.424], [8.729, 1.349, 17.784], [3.583, 6.597, 23.799], [0.083, 1.347, 23.799], [5.331, 4.103, 22.033], [1.917, 9.871, 17.719], [7.084, 9.038, 23.853], [5.738, 3.197, 19.335], [5.684, 8.173, 17.867], [8.582, 9.293, 18.362], [3.076, 6.092, 17.833], [6.999, 5.22, 11.375], [10.285, 10.306, 16.641], [7.068, 0.477, 20.19], [6.914, 8.0, 15.639], [9.678, 4.296, 17.828], [7.353, 8.477, 12.912], [8.939, 7.112, 14.363], [5.82, 4.94, 13.354], [1.739, 4.174, 18.674], [1.359, 3.17, 14.626], [7.3, 3.205, 17.427], [3.122, 8.953, 14.511], [7.788, 5.486, 16.375], [3.587, 0.61, 16.456], [1.58, 9.727, 13.722], [10.249, 6.506, 16.373], [0.378, 8.612, 14.631], [2.128, 6.857, 15.772]]}, "structure_after_r2SCAN": {"cell_angstrom": [10.5, 10.5, 29.0], "elements": "O O O O O O O O O Si O O Si Si O Si Si Si O O O O O O O Si O O O O O Si O O O O O O O O O O Si Si Si O Si O O O Si O O O Si Si O O Si Si Si O Si O Si Si O O Si O Si Si O Hf O O Hf Hf Hf O O Hf Hf O O O O Hf O O O O Hf Hf Hf Hf Hf O O O O Hf Hf O O O Hf O Hf O O O Hf Hf O O Hf O O Hf O Hf O O O Hf Hf O O O O O O Hf O O O O O O O O O O Sr Sr O O O O Sr O O Te Sr O O Sr Te O O Sr", "tags": "011011101101010001010010001001110010000111001101111111010001000001001111211122121221111211221111112221122222122211212222221212211111221222121111111111111111111111", "positions_angstrom": [[2.528, 2.356, 7.683], [2.676, 8.196, 10.923], [9.38, 0.83, 10.203], [9.384, 2.866, 5.41], [3.028, 2.882, 11.823], [0.939, 4.556, 11.229], [8.137, 10.285, 15.288], [5.701, 1.542, 8.068], [4.741, 1.851, 10.327], [1.56, 8.002, 9.794], [9.777, 0.232, 5.68], [0.535, 6.923, 10.373], [1.121, 2.605, 8.457], [0.197, 3.784, 18.783], [4.651, 5.591, 5.14], [5.046, 5.304, 8.295], [5.757, 1.38, 6.455], [9.825, 9.856, 9.697], [10.267, 6.33, 7.496], [0.752, 2.478, 12.827], [6.161, 8.542, 7.798], [0.676, 4.146, 8.3], [4.874, 8.352, 12.178], [8.3, 8.687, 6.128], [2.06, 7.514, 8.281], [2.782, 2.344, 6.064], [3.543, 0.154, 11.747], [6.246, 7.569, 5.355], [6.214, 5.723, 7.263], [9.23, 5.893, 12.195], [0.894, 9.489, 9.728], [10.266, 5.66, 11.026], [2.756, 3.814, 5.376], [6.211, 10.37, 5.981], [7.287, 2.403, 10.133], [10.495, 1.789, 7.616], [9.468, 9.701, 8.134], [2.093, 6.323, 5.971], [4.251, 1.66, 5.842], [4.655, 9.242, 9.722], [1.233, 2.26, 10.036], [6.833, 7.757, 10.279], [6.706, 8.83, 6.301], [8.045, 3.649, 5.997], [3.948, 9.163, 11.192], [5.21, 1.934, 12.965], [3.29, 5.213, 5.959], [1.422, 4.93, 14.279], [8.159, 1.497, 12.524], [4.857, 6.605, 9.228], [4.14, 1.691, 11.803], [5.599, 4.068, 9.194], [7.011, 10.352, 10.877], [9.086, 8.84, 10.735], [1.117, 7.121, 7.01], [7.989, 1.174, 10.983], [1.428, 1.684, 5.416], [7.371, 4.934, 5.168], [9.78, 4.975, 8.262], [1.453, 3.048, 11.47], [6.162, 5.963, 5.657], [6.855, 2.518, 6.02], [9.676, 9.382, 6.564], [8.59, 4.231, 7.437], [10.389, 1.69, 5.984], [5.623, 8.06, 9.225], [3.717, 4.89, 7.489], [0.492, 8.458, 6.318], [7.548, 8.851, 11.294], [9.25, 5.169, 9.771], [5.842, 2.446, 9.383], [9.15, 5.775, 17.138], [3.621, 8.75, 23.647], [4.102, 4.022, 18.271], [3.7, 2.057, 18.165], [5.13, 4.335, 16.353], [1.872, 2.35, 23.217], [1.873, 7.599, 23.215], [2.011, 5.996, 19.372], [7.124, 6.31, 23.584], [4.545, 6.885, 15.215], [3.621, 4.935, 22.116], [5.372, 7.598, 23.216], [0.644, 7.585, 19.372], [5.703, 5.639, 18.525], [5.703, 0.383, 17.565], [7.096, 7.835, 20.25], [0.126, 10.185, 22.116], [0.177, 4.951, 19.947], [5.454, 10.235, 14.692], [0.12, 3.5, 23.64], [5.371, 9.065, 21.827], [5.176, 1.156, 19.377], [7.028, 0.838, 14.106], [5.333, 7.23, 19.63], [7.124, 9.64, 17.066], [5.14, 3.579, 14.477], [0.108, 10.108, 19.952], [0.123, 6.311, 23.583], [3.624, 1.06, 23.589], [1.873, 3.814, 21.825], [5.319, 8.357, 14.142], [5.916, 6.407, 16.623], [8.875, 9.069, 21.823], [1.874, 1.088, 21.635], [8.876, 6.34, 21.629], [8.872, 2.348, 23.21], [0.123, 8.752, 23.641], [8.964, 0.69, 19.44], [7.12, 3.499, 23.636], [5.369, 1.086, 21.629], [7.124, 1.059, 23.58], [9.001, 7.668, 19.765], [1.999, 9.234, 19.413], [5.372, 6.337, 21.632], [3.618, 4.924, 20.054], [5.371, 2.349, 23.21], [8.872, 3.817, 21.822], [8.878, 1.089, 21.627], [0.122, 4.934, 22.115], [1.875, 6.336, 21.632], [7.123, 10.182, 22.114], [9.949, 2.445, 19.239], [3.622, 3.502, 23.643], [1.373, 0.545, 14.906], [7.121, 4.934, 22.115], [3.622, 10.184, 22.121], [8.569, 6.221, 18.567], [6.712, 2.478, 15.082], [3.163, 2.808, 14.738], [3.315, 7.682, 19.698], [3.651, -0.165, 19.976], [1.875, 9.063, 21.823], [8.874, 7.601, 23.212], [8.429, 0.914, 17.561], [3.622, 6.309, 23.587], [0.123, 1.06, 23.587], [5.37, 3.815, 21.821], [2.007, 9.489, 17.504], [7.123, 8.75, 23.64], [5.801, 3.03, 19.113], [5.799, 8.119, 17.816], [8.663, 9.048, 18.306], [3.081, 5.898, 17.659], [7.003, 5.235, 11.369], [10.336, 9.81, 16.54], [7.068, 0.236, 19.965], [6.864, 7.982, 15.532], [9.793, 4.282, 17.443], [7.356, 8.519, 12.84], [8.884, 7.128, 14.299], [5.852, 4.91, 13.336], [1.738, 3.921, 18.345], [1.299, 3.15, 14.647], [7.426, 3.137, 17.337], [3.102, 8.939, 14.311], [7.802, 5.5, 16.218], [3.55, 0.49, 16.34], [1.547, 9.729, 13.591], [10.133, 6.796, 16.409], [0.404, 8.512, 14.408], [2.104, 6.871, 15.723]]}, "run_times": ["melt and quench of 2 cells with the learned potential PET-MAD, 64 runs (162 atoms): 2,706 to 5,179 s each on 4 vCPUs (AMD EPYC, Intel Xeon).", "r²SCAN relaxation, 128 runs (162 atoms): 121 to 1,333 s each on 16 vCPUs (AMD EPYC, Intel Xeon).", "HSE06 single point, 4 runs (162 atoms): 609 to 1,243 s each on 16 vCPUs (AMD EPYC, Intel Xeon)."]}